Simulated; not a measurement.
{"material": "perovskite CaTiO₃ with 1 Ti for Ca and 1 Ca vacancy in 8 formula units, in the lowest arrangement found, stress-free", "wanted": "its permittivity, soft modes and gap, as a capacitor's dielectric", "method": "Plane-wave PAW DFT in VASP 6.6.1 (a patched build, r10), at 0 K and without spin, in a neutral periodic cell, Ca₆Ti₉O₂₄. It has a cutoff of 600 eV, mostly the GW potentials, a correction for Pulay stress, and 8 k-points, moved a quarter of a step off Γ. The learned potential PET-MAD relaxed all 3 distinct arrangements of the added and missing atoms. It then searched for distortions from 40 shaken starts, and PBEsol relaxed its lowest 3 minima and went on from the lowest. Each functional relaxed the atoms and the lattice itself, and went on downhill wherever a vibration at Γ was unstable, alone or with a strain, whose stiffness was taken from the learned potential. So only distortions with this cell's period were tried. Force constants are by central differences: along all 114 directions in PBEsol, and along the soft and polar ones (17 in r²SCAN+rVV10 and 18 in the LDA) in the others, with PBEsol's between the rest. Optical permittivities and Born charges are by perturbation theory, which VASP doesn't have for meta-GGAs. So each permittivity that is labelled r²SCAN+rVV10 has that functional's structure and forces, but PBEsol's optical part and Born charges on that structure. For fields of 1 MV/cm, the atoms are relaxed at fixed strain under the field's forces on their zero-field Born charges, with the symmetry that the field leaves. Gaps are on a finer mesh through Γ. A hybrid's is for the r²SCAN+rVV10 structure, as PBEsol's gap there plus the hybrid's change from it on a coarse mesh. The dielectric-dependent hybrid is PBE0 with its share of exact exchange set to 1 over PBEsol's mean optical permittivity there.", "definitions": "Permittivities are relative and at fixed strain, for one domain with classical ions at 0 K, and have no part from moving walls, hopping defects or carriers. a, b and c are the conventional axes of the ideal perovskite structure, as this cell deforms them. Where it shears them, values along a, b and c are along the three perpendicular directions that lie nearest to them. A mean is a third of the trace. A numerical range is for every force constant being 0.1 eV/Å² stiffer or softer, and a permittivity is given as over a value where a direction that carries a dipole is too flat to resolve. The permittivity between two fields is the change in electric displacement over the change in field, each applied to the relaxed cell. An axis's soft mode is the lowest transverse vibration that gives at least a tenth of the ions' permittivity along it, or else the one that gives most. Where several give about a tenth, a slight change in the forces can change which that is. A negative frequency is an imaginary one. A polar distortion is one that allows a polarisation which the ions on their ideal sites wouldn't, and may be only a dopant's off-centring. Shifts are from the nearest ideal sites, less the anions' mean shift. Their polarisation has no part from the electrons, and includes that of the atoms that move around a dopant or vacancy, which isn't ferroelectricity. Space groups hold within 0.012 Å, and coordinations are Hoppe's effective ones. A cell's framework is the bonds of the cations on Ti's sites, up to 1.3 times each one's mean length. The cell counts as its phase while it keeps most of the ideal framework's bonds, gains few others, and keeps roughly its shape, so it may be tilted, distorted, or rebuilt around a dopant.", "known_errors": ["Against measurements, where the first method is judged by marks that were set beforehand. In these checks alone, a cell with any polar distortion counts as having a 1/ε of 0, since none of the measured crystals is ferroelectric.", "1/ε of titanates and KTaO₃ at room temperature, in r²SCAN+rVV10, PBEsol and the LDA: 5 values are off by a mean 46%, 61% and 32%, or with signs −43%, −61% and −12% (mark 20%). That misses. Scored again afterwards, with each polar cell's own permittivity: 5 values are off by a mean 36%, 42% and 32%, or with signs −33%, −41% and −12%.", "1/ε of rutile, titanates and BaZrO₃ under 50 K, in r²SCAN+rVV10, PBEsol and the LDA: 6 values are off by a mean 32%, 49% and 31%, or with signs −27%, −49% and −2.7% (mark 20%). That misses.", "1/ε between undoped oxides or their axes, in r²SCAN+rVV10, PBEsol and the LDA: 20 changes are off by 23%, 24% and 26% of their mean size (mark 50%); the sign is right in 20, 20 and 20 of 20 (mark 80%). That passes. Scored again afterwards, with each polar cell's own permittivity: 20 changes are off by 24%, 26% and 26% of their mean size; the sign is right in 20, 19 and 20 of 20.", "1/ε with doping or alloying, in rutile, perovskites and MgO, where Al in rutile has only a sign, in r²SCAN+rVV10, PBEsol and the LDA: 7 changes are off by 132%, 122% and 136% of their mean size (mark 50%); the sign is right in 8, 5 and 7 of 10 (mark 80%). That misses. Scored again afterwards, with each polar cell's own permittivity: 7 changes are off by 62%, 72% and 63% of their mean size; the sign is right in 8, 6 and 7 of 10.", "Whether a crystal, alloy or strained film is ferroelectric when cold, in r²SCAN+rVV10, PBEsol and the LDA: it's right in 17, 15 and 17 of 19 (mark 80%). That passes.", "SrTiO₃'s permittivity between ±1 MV/cm at room temperature, from a fit that is probably extrapolated, and which of two directions in rutile a field lowers more, in r²SCAN+rVV10, PBEsol and the LDA: 1 value is off by 39%, 54% and 17%, or with signs 39%, 54% and 17% (mark 30%); the sign is right in 1, 1 and 1 of 1 (mark 100%). That misses.", "Undoped oxides' soft modes at room temperature, in r²SCAN+rVV10, PBEsol and the LDA: 11 values are off by a mean 17%, 27% and 15%, or with signs −14%, −27% and −9% (mark 15%). That misses.", "Undoped oxides' lattice constants at room temperature, in r²SCAN+rVV10, PBEsol and the LDA: 12 values are off by a mean 0.2%, 0.3% and 1.2%, or with signs −0.2%, −0.3% and −1.2% (mark 0.5%). That passes.", "Undoped oxides' optical permittivity, which for the first method is PBEsol's on its structure, in r²SCAN+rVV10, PBEsol and the LDA: 7 values are off by a mean 15%, 16% and 15%, or with signs 15%, 16% and 15% (mark 10%). That misses.", "Undoped oxides' gaps, mostly optical ones, in HSE06, the dielectric-dependent hybrid, r²SCAN+rVV10, PBEsol and the LDA: 18 values are off by a mean 8%, 6%, 29%, 42% and 40%, or with signs −2.6%, 3.0%, −29%, −42% and −40% (mark 10%); 11 changes are off by 38%, 20%, 38%, 48% and 43% of their mean size (mark 50%); the sign is right in 10, 11, 10, 9 and 10 of 11 (mark 80%). That passes.", "Undoped CaTiO₃'s permittivity in r²SCAN+rVV10 is about 290 to 590 along its axes, against a measured 170 at room temperature (quoted by Železný and others).", "A ferroelectric cell's permittivity is that of one frozen domain. So a dopant or strain that makes it more polar can lower it here, and yet raise it at room temperature, by bringing the Curie point nearer. No such permittivity has a check against measurements.", "A finer k-mesh moved a soft mode's force constant by up to 0.1 eV/Å² in rutile, anatase and SrTiO₃, which is about 3% of a permittivity of 100, and 30% of one of 1,000. Equivalent axes can differ by as much. Four cases were repeated whole on finer meshes, which moved their gaps by under 1%.", "In the first 63 repeats in Quantum ESPRESSO, with other potentials, PBEsol's 1/ε differed by a median 3%. Soft crystals differed more: KTaO₃'s permittivity was about 330 here and 2,500 there, and BaO's 109 and 75.", "A doped cell is one arrangement, and not an average over them. So the arrangement, and the cell's shape, can decide the sign of a change, and of a trend with the share.", "The learned potential slightly favours polar forms. Of the first 135 cells that were searched again from another seed, two ended lower, by 1 and 4 meV per formula unit. "], "doubts": ["Some of these results are doubtful; see the notes after them."], "static_permittivity_along_a_b_c": {"r²SCAN+rVV10": [28.9, 107, 108], "PBEsol": [29.9, 196, 118], "LDA": [31.6, 167, 83.4]}, "mean_static_permittivity": {"r²SCAN+rVV10": 81.5, "PBEsol": 115, "LDA": 93.9}, "optical_permittivity_along_a_b_c": {"PBEsol on the r²SCAN+rVV10 structure": [5.55, 6.28, 6.25], "PBEsol": [5.54, 6.27, 6.24], "LDA": [5.68, 6.36, 6.35]}, "along b (the most polarisable axis in PBEsol)": {"static_permittivity's_numerical_range": {"r²SCAN+rVV10": [96.3, 124], "PBEsol": [143, 395], "LDA": [125, 303]}, "permittivity_between_fields_of_±1_MV_per_cm": {"r²SCAN+rVV10": 95.9, "PBEsol": 118, "LDA": 107}, "polarisation_gained_in_each_field_uC_per_cm2": {"r²SCAN+rVV10": [8.41, 8.41], "PBEsol": [10.33, 10.33], "LDA": [9.42, 9.42]}, "energy_stored_in_each_field_J_per_cm3": {"r²SCAN+rVV10": [3.99, 3.99], "PBEsol": [4.3, 4.3], "LDA": [4.02, 4.02]}}, "soft_mode_along_a_b_c_per_cm": {"r²SCAN+rVV10": [190, 57, 84], "PBEsol": [183, 35, 76], "LDA": [191, 37, 81]}, "its_share_of_the_ions'_permittivity": {"r²SCAN+rVV10": [0.12, 0.5, 0.41], "PBEsol": [0.13, 0.71, 0.35], "LDA": [0.12, 0.71, 0.12]}, "the_cell's_lowest_and_highest_optical_vibration_per_cm": {"PBEsol": [35, 827]}, "gap_eV": {"r²SCAN+rVV10": 2.68, "PBEsol": 2.27, "LDA": 2.28, "HSE06": 3.84, "dielectric-dependent hybrid": 3.81}, "dielectric-dependent_hybrid's_share_of_exact_exchange": 0.166, "space_group": {"r²SCAN+rVV10": "Pmm2, with a polar distortion", "PBEsol": "Pmm2, with a polar distortion", "LDA": "Pmm2, with a polar distortion"}, "a_b_c_A": {"r²SCAN+rVV10": [3.869, 3.741, 3.771], "PBEsol": [3.865, 3.739, 3.765], "LDA": [3.807, 3.712, 3.735]}, "angles_deg": {"r²SCAN+rVV10": [90.0, 90.0, 90.0], "PBEsol": [90.0, 90.0, 90.0], "LDA": [90.0, 90.0, 90.0]}, "volume_per_formula_unit_A3": {"r²SCAN+rVV10": 54.58, "PBEsol": 54.42, "LDA": 52.77}, "mean_polar_shift_of_Ti_along_a_b_c_A": {"r²SCAN+rVV10": [-0.239, 0.0, 0.0], "PBEsol": [-0.244, 0.0, 0.0], "LDA": [-0.222, 0.0, 0.0]}, "polarisation_of_the_ions'_shifts_by_formal_charges_uC_per_cm2": {"r²SCAN+rVV10": 40.7, "PBEsol": 41.7, "LDA": 39.3}, "mean_angle_at_the_anions_that_join_octahedra_deg": {"r²SCAN+rVV10": 149.7, "PBEsol": 149.5, "LDA": 149.4}, "what_explains_them_in_r²SCAN+rVV10": {"by_element": {"Ca": {"mean_bond_A": 2.444, "shortest_bond_A": 2.254, "coordination": 7.7, "largest_shift_A": 0.62, "mean_PBEsol_born_charge_along_a_b_c_e": [2.66, 2.36, 2.52]}, "Ti": {"mean_bond_A": 1.938, "shortest_bond_A": 1.788, "coordination": 5.4, "largest_shift_A": 0.69, "mean_PBEsol_born_charge_along_a_b_c_e": [5.23, 6.57, 6.36]}, "O": {"largest_shift_A": 0.74, "mean_PBEsol_born_charge_along_a_b_c_e": [-2.63, -3.05, -3.02]}}, "framework's_bonds": {"ideal": 48, "lost": 0, "new": 0}, "valence_edge": {"over_the_mean_potential_at_the_oxygen_cores_eV": 122.24, "elements'_shares": {"O": 0.96}}, "conduction_edge": {"over_the_mean_potential_at_the_oxygen_cores_eV": 124.92, "elements'_shares": {"Ti": 0.94}}}, "changes": {"from": "perovskite CaTiO₃, stress-free", "1000 over the mean static permittivity": {"r²SCAN+rVV10": 10.3, "PBEsol": 8.5, "LDA": 5.4, "methods_agree_on_the_sign": "yes", "note": "In PBEsol this change is only an estimate, since a direction in the cell that it's compared with is too flat to resolve. With a force constant of 0.02 eV/Å² there, 1000 over that cell's permittivity is 0.2, but it could be from 0 to 0.9."}, "the permittivity between fields of ±1 MV/cm along the most polarisable axis": {"r²SCAN+rVV10": -95.1, "PBEsol": -90.0, "LDA": -42.0, "methods_agree_on_the_sign": "yes"}, "the gap, in eV": {"r²SCAN+rVV10": -0.16, "PBEsol": -0.16, "LDA": -0.14, "HSE06": -0.13, "dielectric-dependent hybrid": -0.05, "methods_agree_on_the_sign": "yes"}}, "r²SCAN+rVV10_structure": {"cell_A": [[7.737, 0.0, 0.0], [0.0, 7.483, 0.0], [0.0, 0.0, 7.542]], "fractional_positions": {"Ca": "0.9894 0.0000 0.0000; 0.9842 0.0000 0.5000; 0.9314 0.5000 0.5000; 0.4762 0.0000 0.5000; 0.5217 0.5000 0.0000; 0.5032 0.5000 0.5000", "Ti": "0.4219 0.0000 0.0000; 0.2336 0.2587 0.2568; 0.2336 0.2587 0.7432; 0.2336 0.7413 0.2568; 0.2336 0.7413 0.7432; 0.7418 0.2421 0.2388; 0.7418 0.2421 0.7612; 0.7418 0.7579 0.2388; 0.7418 0.7579 0.7612", "O": "0.2310 0.1855 0.0000; 0.0074 0.2835 0.2986; 0.2264 0.0000 0.2922; 0.3125 0.2722 0.5000; 0.0074 0.2835 0.7014; 0.2264 0.0000 0.7078; 0.2310 0.8145 0.0000; 0.0074 0.7165 0.2986; 0.3101 0.5000 0.2173; 0.3125 0.7278 0.5000; 0.0074 0.7165 0.7014; 0.3101 0.5000 0.7827; 0.7996 0.2673 0.0000; 0.5102 0.1787 0.1813; 0.8143 0.0000 0.2435; 0.7068 0.2306 0.5000; 0.5102 0.1787 0.8187; 0.8143 0.0000 0.7565; 0.7996 0.7327 0.0000; 0.5102 0.8213 0.1813; 0.6994 0.5000 0.2652; 0.7068 0.7694 0.5000; 0.5102 0.8213 0.8187; 0.6994 0.5000 0.7348"}}, "notes_on_the_results": {"doubts": ["In PBEsol and the LDA a vibration that carries a dipole is so soft that the static permittivity along b (the most polarisable axis in PBEsol) is uncertain by more than 20%.", "In r²SCAN+rVV10, PBEsol and the LDA the cell is polar, so its permittivity may be a frozen ferroelectric's, and far from that at room temperature."]}, "run_times": ["a search with the learned potential PET-MAD, 3 runs (20 to 39 atoms): 63 to 152 s each on 16 vCPUs (AMD EPYC, Intel Xeon).", "PBEsol relaxation in VASP, 4 runs (39 atoms): 306 to 531 s each on 32 vCPUs (AMD EPYC, Intel Xeon).", "PBEsol forces on displaced atoms in VASP, 4 runs (39 atoms): 1,605 to 2,562 s each on 32 vCPUs (AMD EPYC).", "r²SCAN+rVV10 relaxation in VASP (39 atoms): 1,096 s on 32 vCPUs (AMD EPYC).", "PBEsol permittivity and Born charges by perturbation theory in VASP, 2 runs (39 atoms): 1,709 to 1,747 s each on 32 vCPUs (AMD EPYC).", "r²SCAN+rVV10 forces on displaced atoms in VASP, 4 runs (39 atoms): 1,014 to 1,447 s each on 32 vCPUs (AMD EPYC).", "r²SCAN+rVV10 relaxation under constant forces in VASP, 2 runs (39 atoms): 936 to 1,668 s each on 32 vCPUs (AMD EPYC).", "r²SCAN+rVV10 levels on a fine mesh in VASP (39 atoms): 732 s on 32 vCPUs (AMD EPYC).", "PBEsol relaxation under constant forces in VASP (39 atoms): 648 s on 32 vCPUs (AMD EPYC).", "PBEsol levels on a fine mesh in VASP, 2 runs (39 atoms): 454 to 511 s each on 32 vCPUs (AMD EPYC).", "LDA relaxation in VASP (39 atoms): 516 s on 32 vCPUs (AMD EPYC).", "LDA forces on displaced atoms in VASP, 2 runs (39 atoms): 272 to 887 s each on 32 vCPUs (AMD EPYC).", "LDA permittivity and Born charges by perturbation theory in VASP (39 atoms): 1,312 s on 32 vCPUs (AMD EPYC).", "LDA relaxation under constant forces in VASP (39 atoms): 342 s on 32 vCPUs (Intel Xeon).", "LDA levels on a fine mesh in VASP (39 atoms): 549 s on 32 vCPUs (AMD EPYC).", "HSE06 single point in VASP, 3 runs (20 to 39 atoms): 455 to 720 s each on 32 vCPUs (AMD EPYC).", "dielectric-dependent hybrid single point in VASP (39 atoms): 1,028 s on 32 vCPUs (AMD EPYC).", "PBEsol relaxation in VASP, 6 runs (20 to 24 atoms): 103 to 577 s each on 16 vCPUs (AMD EPYC, Intel Xeon).", "PBEsol forces on displaced atoms in VASP, 10 runs (20 to 24 atoms): 512 to 931 s each on 16 vCPUs (AMD EPYC, Intel Xeon).", "r²SCAN+rVV10 relaxation in VASP, 2 runs (20 to 24 atoms): 630 to 1,492 s each on 16 vCPUs (AMD EPYC).", "PBEsol permittivity and Born charges by perturbation theory in VASP, 2 runs (20 to 24 atoms): 872 to 1,226 s each on 16 vCPUs (AMD EPYC).", "r²SCAN+rVV10 forces on displaced atoms in VASP, 5 runs (20 to 24 atoms): 498 to 1,066 s each on 16 vCPUs (AMD EPYC, Intel Xeon).", "LDA relaxation in VASP, 2 runs (20 to 24 atoms): 141 to 877 s each on 16 vCPUs (AMD EPYC).", "LDA forces on displaced atoms in VASP, 3 runs (20 to 24 atoms): 151 to 623 s each on 16 vCPUs (AMD EPYC, Intel Xeon).", "PBEsol levels on a fine mesh in VASP, 2 runs (20 to 24 atoms): 107 to 295 s each on 16 vCPUs (AMD EPYC, Intel Xeon)."]}